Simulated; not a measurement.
{"formula": "CaAl2O(BO3)2", "space_group": "R-3c", "property": "Bader charges", "method": {"name": "r²SCAN, with Bader's analysis of the density", "program": "our DFT code", "known_error": "In our tests on over 100 crystals, our DFT code's and VASP's mean charges of an element differed by 0.01 e in the median, and by about 0.3 e at most, in perchlorates, where our DFT code's match a calculation with all the electrons."}, "notes": ["A Bader charge is not an oxidation state: in a salt it's usually smaller, and in an alloy it also counts how the atoms share the space.", "Our own script averages the atoms' charges, and gives any maximum of the density on a bond between two like atoms of a non-metal or metalloid to those atoms.", "The remaining notes are on the crystal's structure and ground state.", "The gap in r²SCAN is typically 20 to 30% too narrow, by our tests."], "structure": {"cell": {"a": 4.821, "c": 46.664}, "sites": [["Ca", "6b", 0, 0, 0], ["Al", "12c", 0, 0, 0.2141], ["B", "12c", 0, 0, 0.1343], ["O", "6a", 0, 0, 0.25], ["O", "36f", 0.0316, 0.4033, 0.0314]], "relaxed_in": "r²SCAN", "starting_structure": "a calculated one from the Materials Project"}, "values": {"mean_charges_e": {"Ca": 1.66, "Al": 2.58, "B": 2.43, "O": -1.67}, "mean_basin_volumes_Å3": {"Ca": 11.8, "Al": 3.6, "B": 1.6, "O": 17.8}}, "ground_state": {"method": "r²SCAN", "program": "our DFT code", "energy_above_hull_meV_per_atom": 20, "magnetic_order": "none"}, "notes_on_the_results": {"notes": ["The basins leave out 6% of the cell, where the density is under 0.001 electrons per bohr³."]}, "run_times": {"this_property": ["Our DFT code, r²SCAN single point with Bader charges (24 atoms, 128 k-points): 31 s on 4 vCPUs (AMD EPYC)."]}}